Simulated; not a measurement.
{"step": "cyclo[CH(SiCl2)CHCHCHCH]* → (Cp)* + SiCl2*", "abbreviations": {"Cp": "cyclopentadienyl, C5H5"}, "face": "CsCl-type RuSi(110)", "about": "Part of a network of reactions for the thermal atomic layer deposition of RuSi on itself. The slab was cut from the crystal at rev-vdW-DF2's lattice (a = 2.931 Å), and is 6.3 Å thick, with its lowest 50% of atoms held and Ru and Si outermost. In rev-vdW-DF2 it had the lowest surface energy of 8 endings of 5 low-index faces that aren't polar, each in its smallest cell, at chemical potentials midway between those of the film's equilibria with its two neighbouring solids. In rev-vdW-DF2's tests of this slab with Cl, CO and an adatom, a finer k-mesh than the energies' moved an energy of adsorption by up to 0.03 eV (1.5%), a wider cell (where the site was the same) by 0.02 eV (1.1%), and more held layers by 0.04 eV (2.2%), where the percentages are of those energies' mean size. The film is taken to be this form of the crystal, though it may grow in another, or be amorphous.", "method": "Plane-wave PAW DFT in our DFT code. rev-vdW-DF2 made the structures and vibrations, from starts that learned potentials proposed, and r²SCAN+rVV10, optB88-vdW and RPBE are single points on those structures. optB88-vdW is close kin to rev-vdW-DF2, so their agreement shows little, and RPBE has no dispersion, so it binds large fragments too weakly. A star marks what is adsorbed. Each fragment is alone in its cell on a clean face, where a film that grows is crowded and rough. Energies are electronic, with no zero-point energy unless they say so. The slab is Ru32Si32, with its lowest 32 atoms held, in a cell of 0.97 nm² by 22.5 Å, with a dipole correction. Its k-mesh is 2×2 shifted for structures and 3×3 for energies, which are extrapolated from a Gaussian smearing of 0.2 eV. Each energy had a search for lower electronic states. rev-vdW-DF2's also tested for a magnet, and the other methods have spin only where it found one. Wavenumbers are with the slab held still, so by the reduced mass the stretch of a bond to one of its atoms is too low, by up to about half where that atom is much the lighter. Reactants and products are each at their lowest found, and apart, from runs that aren't among those timed here. Atoms count as bonded within 1.22 times the sum of their covalent radii plus 0.1 Å, and hollows of different stacking aren't told apart.", "search": "The learned potential PET-MAD began 18 scans and 40 guesses with the bonds half made, and refined the lowest, which it also tried at 24 other places. Another learned potential climbed from 32 copies of the lowest tops. DFT tried 3 of the lowest paths, and a lower one may exist. Moves between sites and conformers are taken to be faster than the step. One calculator jumped between all these structures, which is the likely cause of any warning on its trajectory's energy.", "known_errors": ["Against 15 barriers of small molecules on Ru, Rh, Ir and NiAl, derived from measurements (three are those of functionals that match molecular beams, one of them RPBE), the mean absolute error was 0.41 eV (46% of the mean size) in rev-vdW-DF2, 0.50 (55%) in r²SCAN+rVV10, 0.35 (39%) in optB88-vdW and 0.16 (18%) in RPBE. On average rev-vdW-DF2 put the 7 from the gas 0.56 eV (77%) too low, the 5 splittings on the surface 0.29 eV (31%) too low and the 3 recombinations 0.28 eV (22%) too high. In rev-vdW-DF2, 29 differences between them of over 0.2 eV (0.87 on average) were 58% off, and 86% had the right sign. So rev-vdW-DF2 missed our pass mark (0.2 eV and 25%, with differences under 50% off and 85% right in sign). RPBE met it. Trends between faces are barely tested. No measured case had a halogen, a precursor or a large ligand, or was on Mo or a silicide.", "A random 162 steps were searched again on PET-MAD alone, about three times as hard and from another seed. In rev-vdW-DF2 its top was over 0.1 eV lower (about 14% of a typical barrier) in 24, and that much higher in 11. Only 10 of the lower ones were converged saddles that lead to the products, and those were at most 0.5 eV lower.", "As a test of the program alone, VASP made r²SCAN+rVV10 single points on the same structures for 1099 steps of smaller fragments without spin. Its barriers differed from our DFT code's by a mean 0.004 eV (0.6% of their mean size), and by at most 0.03."], "outcome": "The top is a saddle that was converged on DFT's forces, with a negative curvature along its mode. DFT relaxations from its two sides gave the structures before and after it. Those could stop at 0.05 eV/Å, so either may be a shelf and no true minimum.", "top_above_the_reactants_eV": {"rev-vdW-DF2": 0.98, "r²SCAN+rVV10": 1.05, "optB88-vdW": 0.95, "RPBE": 0.86, "range": "0.19 eV, 20% of their mean size (0.10 eV without RPBE)"}, "reaction_energy_eV": {"rev-vdW-DF2": 0.37, "r²SCAN+rVV10": 0.44, "optB88-vdW": 0.36, "RPBE": 0.16, "range": "0.28 eV, 84% of their mean size (0.08 eV without RPBE)", "signs": "agree"}, "rates": {"about": "By transition-state theory, at kT/h over the highest in free energy of the top and the two sides, with no tunnelling, diffusion or count of equivalent paths. Where two fragments meet, a constant is per site, and is to be multiplied by both coverages. The adsorbate's atoms vibrate harmonically on a rigid slab, with imaginary modes and those under 50 cm⁻¹ raised to that, which understates the entropy of what is loosely bound.", "°C": [200, 300, 400], "forward": {"rev-vdW-DF2_zero_point_change_to_the_top_eV": -0.03, "rev-vdW-DF2_prefactor_over_the_top_at_300_°C_per_s": "9.6e+12", "log10_rate_constant_per_s": {"rev-vdW-DF2": [2.8, 4.6, 5.9], "r²SCAN+rVV10": [2.0, 4.0, 5.3], "optB88-vdW": [3.1, 4.8, 6.1], "RPBE": [4.1, 5.7, 6.8], "range": [2.1, 1.7, 1.5], "range_without_RPBE": [1.1, 0.8, 0.8]}}, "backward": {"rev-vdW-DF2_zero_point_change_to_the_top_eV": -0.01, "rev-vdW-DF2_prefactor_over_the_top_at_300_°C_per_s": "1.5e+12", "log10_rate_constant_per_s": {"rev-vdW-DF2": [5.8, 6.9, 7.7], "r²SCAN+rVV10": [5.7, 6.9, 7.6], "optB88-vdW": [6.0, 7.1, 7.8], "RPBE": [4.8, 6.1, 7.0], "range": [1.2, 1.0, 0.8], "range_without_RPBE": [0.3, 0.2, 0.2]}}}, "in_rev-vdW-DF2": {"apart": {"cyclo[CH(SiCl2)CHCHCHCH]*": "Cl to 1 Ru; Si to 1 Ru and 1 Si; C to 1 Ru (×4)", "(Cp)*": "C to 1 Ru (×4); C to 1 Si", "SiCl2*": "Si to 2 Ru and 2 Si"}, "along_the_path": {"before": {"eV_against_the_top_on_the_structures_mesh": -1.03, "parting_Si2–C4_Å": 1.94, "bonded": "Cl to 1 Ru; Si to 1 Ru and 1 Si; C to 1 Ru (×4)"}, "top": {"eV_against_the_top_on_the_structures_mesh": 0.0, "parting_Si2–C4_Å": 2.55, "bonded": "Si to 1 Ru and 1 Si; C to 1 Si; C to 1 Ru (×4)"}, "after": {"eV_against_the_top_on_the_structures_mesh": -0.26, "parting_Si2–C4_Å": 3.48, "bonded": "Si to 1 Ru; C to 1 Si; C to 1 Ru (×4)"}}, "at_the_top": {"bonds_to_the_slab_Å": {"Si2–Ru(s)": [2.26], "Si2–Si(s)": [2.72], "C4–Si(s)": [2.06], "C6–Ru(s)": [2.32], "C8–Ru(s)": [2.29], "C10–Ru(s)": [2.35], "C12–Ru(s)": [2.29]}, "own_bonds_Å": {"Cl1–Si2": 2.09, "Si2–Cl3": 2.09, "C4–C6": 1.52, "C6–C8": 1.42, "C8–C10": 1.48, "C4–C12": 1.51, "C10–C12": 1.42}, "bader_charge_e": -0.5, "bader_charges_e": {"Cl1": -0.74, "Si2": 1.69, "Cl3": -0.73, "C4": -0.55, "C6": -0.12, "C8": -0.11, "C10": -0.12, "C12": -0.12}, "work_function_eV": {"clean": 5.14, "with_it": 4.58}, "d_band_centre_of_the_bonded_atoms_when_clean_eV": -1.33, "largest_move_of_a_slab_atom_Å": 0.39, "wavenumbers_cm-1": "118i 33 80 91 120 133 141 176 218 245 252 323 350 486 518 556 565 745 754 785 788 859 896 908 939 961 1015 1044 1056 1163 1227 1303 1337 1384 2948 3093 3099 3111 3114", "structure_Å": "Cl1 0.00 0.00 3.22; Si2 -1.58 -0.85 2.15; Cl3 -2.69 -1.77 3.67; C4 -2.96 1.28 2.37; H5 -2.51 1.01 3.33; C6 -2.97 2.78 2.21; H7 -2.14 3.38 2.59; C8 -4.31 3.24 2.14; H9 -4.65 4.21 2.48; C10 -5.20 2.05 2.13; H11 -6.25 2.12 2.41; C12 -4.41 0.88 2.23; H13 -4.78 -0.06 2.62; Si(s) -2.46 1.01 0.38; Ru(s) -1.64 -1.37 -0.05; Ru(s) -3.42 3.43 0.03; Ru(s) -5.00 1.04 0.02"}}, "run_times": ["a search for a fragment's poses with the learned potential PET-MAD (77 atoms): 902 s on 16 vCPUs (Intel Xeon).", "a search for a step's saddles with the learned potential PET-MAD (77 atoms): 1,335 s on 16 vCPUs (Intel Xeon).", "rev-vdW-DF2 search for a saddle and its ends in our DFT code, with the learned potential PET-MAD choosing the steps, 2 runs (77 atoms): 331 to 336 s each on 16 vCPUs (AMD EPYC, Intel Xeon).", "rev-vdW-DF2 relaxation of a slab in our DFT code (64 atoms): 22 s on 16 vCPUs (AMD EPYC).", "rev-vdW-DF2 single point on a slab in our DFT code, with a search for lower electronic states, 3 runs (64 to 77 atoms): 13 to 950 s each on 16 vCPUs (AMD EPYC, Intel Xeon).", "r²SCAN+rVV10 single point on a slab in our DFT code, with a search for lower electronic states, 2 runs (64 to 77 atoms): 57 to 91 s each on 16 vCPUs (AMD EPYC).", "optB88-vdW single point on a slab in our DFT code, with a search for lower electronic states, 2 runs (64 to 77 atoms): 25 to 32 s each on 16 vCPUs (AMD EPYC).", "RPBE single point on a slab in our DFT code, with a search for lower electronic states, 2 runs (64 to 77 atoms): 15 to 23 s each on 16 vCPUs (AMD EPYC).", "searches for saddles and their ends with a learned potential, and not DFT (77 atoms): 30 s on one shared H100.", "rev-vdW-DF2 force constants of an adsorbate by finite differences in our DFT code, 3 runs (77 atoms): 245 to 342 s each on 16 vCPUs (AMD EPYC, Intel Xeon)."]}